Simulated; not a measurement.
{"formula": "Nb2Cr3Ir", "space_group": "P6_3/mmc", "property": "relaxed structure and formation energy", "method": {"name": "r²SCAN", "program": "dft", "known_error": "On magnetic metals in our tests, it missed measured formation enthalpies by 0.08 eV per atom and volumes by 2% on average. Its competing phases and elements may have used any of our builds. Put on one zero, their energies agreed within 0.13 meV per atom in nine of ten, but about one magnetic run in fifty ended in another state."}, "notes": ["A learned potential took the relaxation's first steps, and DFT finished it. No distortion of lower symmetry was looked for, except any that an order of spins or orbitals brings, so the crystal may be unstable against one.", "The values with spin–orbit coupling rest on a further run, with no atom moved and the spins started along c. All the others leave it out.", "The hull is built from a list of measured and predicted phases of these elements, in the same method. Most of those were relaxed by a learned potential and then loosely by DFT, which in a few left the potential's cell as it was.", "In our tests the cohesive energies of 22 transition metals missed by 0.4 eV per atom on average, and a compound carries its elements' errors in proportion.", "The states at the Fermi level are averaged over about 0.1 eV.", "The formation energy is relative to bcc Nb, antiferromagnetic bcc Cr and fcc Ir.", "Our list of phases has no other structure of this formula, so none was compared.", "r²SCAN puts the magnetic metals Cr, Fe and Co too low in energy beside many of their compounds, so one that has been made can seem unstable, most of all where that element is among its competing phases. In our tests, the formation energies of CoSb, Co₂P, Zr₂Co, HfCo₂, FeGe, FeSi and Cr₃Si lay about 0.1 to 0.2 eV per atom above measured ones, but those of Pt's alloys with Cr or Fe (CrPt₃, FePt, FePt₃ and Fe₃Pt) lay about as far below.", "A non-collinear magnetic order, of which none was calculated, may be lower.", "r²SCAN can give a metal moments that are too large, or that the real one lacks, and can choose the wrong order."], "caution": "Some of these results are doubtful; see the notes after them.", "structure": {"cell": {"a": 4.94, "c": 8.312}, "sites": [["Nb", "4f", "1/3", "2/3", 0.0675], ["Cr", "6h", 0.8253, 0.6506, 0.25], ["Ir", "2a", 0, 0, 0]], "relaxed_in": "r²SCAN", "before_relaxation": {"source": "a calculated one from the Alexandria database", "space_group": "P6_3/mmc", "cell": {"a": 4.899, "c": 8.35}, "sites": [["Nb", "4f", "1/3", "2/3", 0.0645], ["Cr", "6h", 0.8242, 0.6484, 0.25], ["Ir", "2a", 0, 0, 0]]}}, "values": {"formation_energy_eV_per_atom": -0.106, "energy_above_hull_meV_per_atom": 155, "cohesive_energy_eV_per_atom": 5.18, "band_gap_eV": 0.0, "states_at_fermi_level_per_eV_per_atom": 0.82, "unenhanced_sommerfeld_coefficient_mJ_per_K2_per_mol_of_atoms": 1.92, "density_g_per_cm3": 10.09, "volume_Å3_per_atom": 14.64, "magnetic_order": "antiferromagnetic", "kind_of_order_is_decided_in_this_method": true, "net_moment_μB_per_formula_unit": 0.0, "formation_energy_with_spin_orbit_eV_per_atom": -0.115, "band_gap_with_spin_orbit_eV": 0.0, "states_at_fermi_level_with_spin_orbit_per_eV_per_atom": 0.83, "dimensions_of_bonding": 3, "is_polar": false, "nearest_neighbours_Å": {"Cr–Cr": 2.35, "Cr–Ir": 2.56, "Nb–Cr": 2.9}, "neighbours": {"Nb": "9 Cr (6 at 2.90 and 3 at 2.97 Å), 3 Ir at 2.91 Å and 4 Nb (1 at 3.03 and 3 at 3.07 Å)", "Cr": "4 Cr (2 at 2.35 and 2 at 2.59 Å), 2 Ir at 2.56 Å and 6 Nb (4 at 2.90 and 2 at 2.97 Å) [icosahedron]", "Ir": "6 Cr at 2.56 Å and 6 Nb at 2.91 Å [icosahedron]"}, "lowest_mixture_of_other_formulas": [{"formula": "Cr", "share_of_atoms": 0.5}, {"formula": "Nb3Ir", "space_group": "Pm-3n", "share_of_atoms": 0.333, "formation_energy_eV_per_atom": -0.487, "structure_is_from": "the Materials Project"}, {"formula": "NbIr", "space_group": "Cmcm", "share_of_atoms": 0.167, "formation_energy_eV_per_atom": -0.59}], "energy_above_that_mixture_meV_per_atom": 155}, "notes_on_the_results": {"notes": ["In its magnetic order, a distortion strains the crystal by up to 2.2% and shifts atoms by up to 0.05 Å, which is averaged out in the structure that is given."]}, "run_times": {"relaxation_and_ground_state": ["The learned potential PET-OMat, first guess at the structure, which DFT may not use (12 atoms): 12 s on 4 vCPUs (AMD EPYC).", "r²SCAN single point, 14 runs (12 atoms): from 9 s (320 k-points, light settings) to 51 s (320 k-points, spin-polarised, light settings) on 4 vCPUs (AMD EPYC), summing to 6.1 min.", "r²SCAN single point, 28 runs (spin-polarised): from 12 s (12 atoms, 320 k-points, light settings) to 83 s (24 atoms, 300 k-points) on 16 vCPUs (AMD EPYC), summing to 14 min.", "r²SCAN relaxation, 11 runs: from 10 s (12 atoms, 320 k-points, 7 steps) to 1.9 min (24 atoms, 128 k-points, spin-polarised, 10 steps) on 16 vCPUs (AMD EPYC), summing to 8.1 min.", "r²SCAN single point with band energies (12 atoms, 600 k-points, bands at 200 k-points, spin-polarised): 60 s on 16 vCPUs (AMD EPYC).", "r²SCAN single point with density of states (12 atoms, 108 k-points, 864-point k-mesh for the density of states, spin-polarised): 24 s on 16 vCPUs (AMD EPYC).", "r²SCAN+SOC single point with density of states (12 atoms, 108 k-points, 864-point k-mesh for the density of states): 88 s on 16 vCPUs (AMD EPYC).", "Together these used 7.1 vCPU-hours."]}}